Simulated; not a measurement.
{"formula": "Ti6RhPd5", "space_group": "Immm", "property": "relaxed structure and formation energy", "method": {"name": "r²SCAN", "program": "dft", "known_error": "On alloys and other crystals with few anions or none in our tests, it missed measured formation enthalpies by 0.05 eV per atom and volumes by 1.5% on average. Its competing phases and elements may have used any of our builds. Put on one zero, their energies agreed within 0.13 meV per atom in nine of ten, but about one magnetic run in fifty ended in another state."}, "notes": ["A learned potential took the relaxation's first steps, and DFT finished it. No distortion of lower symmetry was looked for, except any that an order of spins or orbitals brings, so the crystal may be unstable against one.", "The hull is built from a list of measured and predicted phases of these elements, in the same method. Most of those were relaxed by a learned potential and then loosely by DFT, which in a few left the potential's cell as it was.", "In our tests the cohesive energies of 22 transition metals missed by 0.4 eV per atom on average, and a compound carries its elements' errors in proportion.", "The states at the Fermi level are averaged over about 0.1 eV.", "A label such as Ti1 counts that element's sites, in the structure's order.", "The formation energy is relative to ω-Ti (lower in r²SCAN than its usual form), fcc Rh and fcc Pd (ferromagnetic in r²SCAN, unlike the real metal; the moments lower that metal by about 10 meV per Pd atom).", "Our list of phases has no other structure of this formula, so none was compared.", "r²SCAN can give a metal moments that are too large, or that the real one lacks, and can choose the wrong order."], "values": {"formation_energy_eV_per_atom": -0.581, "energy_above_hull_meV_per_atom": 27, "cohesive_energy_eV_per_atom": 5.08, "band_gap_eV": 0.0, "states_at_fermi_level_per_eV_per_atom": 0.79, "unenhanced_sommerfeld_coefficient_mJ_per_K2_per_mol_of_atoms": 1.86, "density_g_per_cm3": 8.33, "volume_Å3_per_atom": 15.32, "magnetic_order": "antiferromagnetic", "kind_of_order_is_decided_in_this_method": true, "net_moment_μB_per_formula_unit": 0.0, "dimensions_of_bonding": 3, "is_polar": false, "nearest_neighbours_Å": {"Ti–Rh": 2.72, "Ti–Pd": 2.74}, "neighbours": {"Ti1": "2 Rh at 2.72 Å, 6 Pd (2 at 2.74, 2 at 2.78 and 2 at 2.81 Å) and 4 Ti at 2.83 Å [cuboctahedron]", "Ti2": "1 Rh at 2.72 Å, 7 Pd (2 at 2.74, 3 at 2.77 and 2 at 2.79 Å) and 4 Ti (2 at 2.83 and 2 at 2.87 Å) [cuboctahedron]", "Rh": "8 Ti at 2.72 Å and 4 Pd at 2.87 Å [cuboctahedron]", "Pd1": "8 Ti (4 at 2.77 and 4 at 2.81 Å) and 4 Pd at 2.83 Å [cuboctahedron]", "Pd2": "8 Ti (6 at 2.74 and 2 at 2.77 Å), 2 Pd at 2.84 Å and 2 Rh at 2.87 Å [cuboctahedron]", "Pd3": "8 Ti (2 at 2.77, 2 at 2.78 and 4 at 2.79 Å) and 4 Pd (2 at 2.83 and 2 at 2.84 Å) [cuboctahedron]"}, "lowest_mixture_of_other_formulas": [{"formula": "Ti2Pd3", "space_group": "Cmcm", "share_of_atoms": 0.625, "formation_energy_eV_per_atom": -0.616, "structure_is_from": "the Materials Project"}, {"formula": "Ti2Rh", "space_group": "I4/mmm", "share_of_atoms": 0.25, "formation_energy_eV_per_atom": -0.667, "structure_is_from": "the Materials Project"}, {"formula": "Ti2Pd", "space_group": "I4/mmm", "share_of_atoms": 0.125, "formation_energy_eV_per_atom": -0.453, "structure_is_from": "the Materials Project"}], "energy_above_that_mixture_meV_per_atom": 27}, "structure": {"cell": {"a": 4.033, "b": 7.562, "c": 12.057}, "sites": [["Ti", "4g", 0, 0.2418, 0], ["Ti", "8l", 0, 0.2541, 0.3348], ["Rh", "2b", 0, 0.5, 0.5], ["Pd", "2c", 0.5, 0.5, 0], ["Pd", "4i", 0, 0, 0.1697], ["Pd", "4j", 0.5, 0, 0.3353]], "relaxed_in": "r²SCAN", "before_relaxation": {"source": "a calculated one from the Alexandria database", "space_group": "Immm", "cell": {"a": 4.014, "b": 7.643, "c": 12.104}, "sites": [["Ti", "4g", 0, 0.2415, 0], ["Ti", "8l", 0, 0.2537, 0.3344], ["Rh", "2b", 0, 0.5, 0.5], ["Pd", "2c", 0.5, 0.5, 0], ["Pd", "4i", 0, 0, 0.1702], ["Pd", "4j", 0.5, 0, 0.3357]]}}, "run_times": {"relaxation_and_ground_state": ["The learned potential PET-MAD, first guess at the structure, which DFT may not use (12 atoms): 11 s on 4 vCPUs (Intel Xeon).", "r²SCAN single point, 9 runs (12 atoms): from 13 s (189 k-points, light settings) to 58 s (189 k-points, spin-polarised, light settings) on 4 vCPUs (AMD EPYC), summing to 4.6 min.", "r²SCAN single point, 19 runs (spin-polarised): from 15 s (12 atoms, 189 k-points, light settings) to 67 s (24 atoms, 270 k-points) on 16 vCPUs (AMD EPYC), summing to 8.8 min.", "r²SCAN relaxation, 2 runs (spin-polarised): 15 s (12 atoms, 189 k-points, 5 steps) and 91 s (24 atoms, 270 k-points, 4 steps) on 16 vCPUs (AMD EPYC).", "r²SCAN single point (12 atoms, 189 k-points, spin-polarised, light settings): 2.5 min on 4 vCPUs (AMD EPYC).", "r²SCAN single point, 2 runs (spin-polarised, light settings): 2.1 min (24 atoms, 96 k-points) and 3.4 min (12 atoms, 189 k-points) on 16 vCPUs (AMD EPYC).", "r²SCAN single point with band energies (24 atoms, 270 k-points, bands at 120 k-points, spin-polarised): 99 s on 16 vCPUs (AMD EPYC).", "Together these used 5.2 vCPU-hours."]}}